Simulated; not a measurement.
{"formula": "CuFeO(PO4)", "space_group": "Pnma", "property": "effective masses", "method": {"name": "r²SCAN+U without spin–orbit coupling or phonons, as the bare bands' conductivity masses, averaged over each edge's carriers at 300 K", "program": "The DFT code and BoltzTraP2 26.3.1"}, "notes": ["A carrier's mass is the harmonic mean over directions.", "The distance to the next band is the least at one k-point, among the states within 0.1 eV of the edge.", "The moments are held in their order, which a real crystal may have lost at 300 K. Another order, even of nearly the same energy, can halve or double a heavy mass.", "Values are capped at 50 mₑ. A heavier mass is only rough, and the interpolation's noise can make it far too light.", "These masses can depend strongly on the U, and with the same U two codes differed by a quarter in one of our tests. Real carriers in such a crystal may hop as small polarons, which are left out.", "The remaining notes are on the crystal's structure and ground state.", "r²SCAN+U can choose the wrong magnetic order, or give one to a crystal that really has none."], "caution": "Some of these results are doubtful; see the notes after them.", "values": {"electron_mass_mₑ": 48, "electron_masses_by_direction_mₑ": {"along b": 20, "along a": "over 50", "along c": "over 50"}, "electron_density_of_states_mass_mₑ": 13, "effective_density_of_conduction_states_at_300_K_per_cm3": 1.2e+21, "distance_to_the_next_conduction_band_of_its_spin_eV": 0.07, "hole_mass_mₑ": 5.5, "hole_masses_by_direction_mₑ": {"along b": 2.1, "along a": 15, "along c": "over 50"}, "hole_density_of_states_mass_mₑ": 5.1, "effective_density_of_valence_states_at_300_K_per_cm3": 2.9e+20, "distance_to_the_next_valence_band_of_its_spin_eV": 0.03}, "structure": {"cell": {"a": 7.582, "b": 6.408, "c": 7.146}, "sites": [["Cu", "4a", 0, 0, 0], ["Fe", "4c", 0.1754, 0.25, 0.2871], ["P", "4c", 0.3919, 0.25, 0.869], ["O", "4c", 0.0684, 0.25, 0.5312], ["O", "4c", 0.236, 0.25, 0.0039], ["O", "4c", 0.415, 0.25, 0.3695], ["O", "8d", 0.1236, 0.5564, 0.2399]], "relaxed_in": "r²SCAN+U (U = 2.5 eV on Fe)", "starting_structure": "a measured one from the Crystallography Open Database"}, "ground_state": {"method": "r²SCAN+U", "program": "dft", "energy_above_hull_meV_per_atom": 0, "magnetic_order": "antiferromagnetic"}, "notes_on_the_results": {"notes": ["Electrons: 20.0 mₑ along b, 94 along a and 730 along c, with a harmonic mean of 48.5. Their density-of-states mass, with all bands and valleys, is 13.2 mₑ. At the edge's own wavevector, the next band of its spin lies 0.11 eV higher. Among the states within 0.1 eV of the edge, that vertical distance falls to about 0.07 eV.", "Holes: 2.14 mₑ along b, 15.3 along a and 110 along c, with a harmonic mean of 5.53. Their density-of-states mass, with all bands and valleys, is 5.09 mₑ. At the edge's own wavevector, the next band of its spin lies 0.06 eV lower. Among the states within 0.1 eV of the edge, that vertical distance falls to about 0.03 eV.", "HSE06 puts a band edge in another valley, so the masses may differ from these.", "The gap of these bands, 1.37 eV, is well under HSE06's, 3.43, but HSE06 can overstate the gaps of such compounds, so either may be the nearer.", "The magnetic cell is twice as large as the crystal's primitive cell. That folds the bands, so the next band can be the same one, brought from another wavevector.", "The remaining notes are on the crystal's structure and ground state.", "In its magnetic order, a distortion shifts atoms by up to 0.02 Å, which is averaged out in the structure that is given.", "The crystal has moments on Cu, which has no U, and in our tests on such compounds the gap in r²SCAN+U was typically a third of HSE06's."], "on_the_method": {"known_error": "We have no test on magnets or on bands as narrow as its electrons' and holes', whose masses depend strongly on the functional and the U, and whose real carriers often hop as small polarons."}}, "run_times": {"this_property": ["r²SCAN+U single point with band energies, 7 runs (64 atoms, 60 k-points, spin-polarised): from 2.9 min (bands at 30 k-points) to 9.6 min (bands at 160 k-points) on 16 vCPUs (AMD EPYC), summing to 47 min.", "BoltzTraP2, band interpolation and Boltzmann transport (64 atoms, 24 bands, 182 irreducible k-points): 6 s on 4 vCPUs (AMD EPYC).", "Together these used 13 vCPU-hours."]}}